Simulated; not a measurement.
{"formula": "LaAu4InAl2", "space_group": "R-3m", "property": "electric field gradients and quadrupole couplings", "method": {"name": "r²SCAN", "program": "dft", "known_error": "These runs use's own PAW data, which differ from the ground state's."}, "notes": ["The gradients are for atoms at rest. Vzz is the tensor's principal value of largest size. A coupling is the size of eQVzz/h, for the isotope's tabulated quadrupole moment Q (Stone, IAEA, INDC(NDS)-0833, 2021). A site's number counts its element's sites in the structure's order.", "Spin–orbit coupling is left out, which can move the gradients at and beside Au and In. In our tests it moved some heavy elements' by next to nothing, and Bi's in Bi₂Se₃ by over half."], "caution": "Some of these results are doubtful; see the notes after them.", "values": {"sites": {"La": {"Vzz_1e21_V_per_m2": -1.4, "asymmetry": 0.0, "isotope": "139La", "quadrupole_coupling_size_MHz": 6.98, "highest_NQR_line_MHz": 1.5}, "Au1": {"Vzz_1e21_V_per_m2": 8.46, "asymmetry": 0.0, "Vzz_axis": "along c", "isotope": "197Au", "quadrupole_coupling_size_MHz": 112, "highest_NQR_line_MHz": 56.0}, "Au2": {"Vzz_1e21_V_per_m2": 3.93, "asymmetry": 0.0, "Vzz_axis": "along c", "isotope": "197Au", "quadrupole_coupling_size_MHz": 52.0, "highest_NQR_line_MHz": 26.0}, "In": {"Vzz_1e21_V_per_m2": -0.92, "asymmetry": 0.0, "isotope": "115In", "quadrupole_coupling_size_MHz": 17.1, "highest_NQR_line_MHz": 2.86}, "Al": {"Vzz_1e21_V_per_m2": 3.53, "asymmetry": 0.0, "isotope": "27Al", "quadrupole_coupling_size_MHz": 12.5, "highest_NQR_line_MHz": 3.76}}}, "structure": {"cell": {"a": 4.373, "c": 30.158}, "sites": [["La", "3a", 0, 0, 0], ["Au", "6c", 0, 0, 0.1178], ["Au", "6c", 0, 0, 0.3974], ["In", "3b", 0, 0, 0.5], ["Al", "6c", 0, 0, 0.2456]], "relaxed_in": "r²SCAN", "starting_structure": "a calculated one from the Alexandria database"}, "ground_state": {"method": "r²SCAN", "program": "dft", "energy_above_hull_meV_per_atom": 94, "magnetic_order": "none"}, "notes_on_the_results": {"notes": ["At Au2, a coarser mesh of k-points changes the gradient by 6%.", "By Löwdin's projections in the DFT code, Au1's d orbitals hold 9.63 electrons, and dxy + dx²−y² − (dxz + dyz)/2 − dz² is −0.06, with z along the axis of Vzz; Au2's d orbitals hold 9.57 electrons, and dxy + dx²−y² − (dxz + dyz)/2 − dz² is −0.04, with z along the axis of Vzz. These counts move charge from anions to cations, so they compare only between sites with like neighbours, and to about 0.03 electron. A positive imbalance makes Vzz more positive, but uneven p orbitals, which aren't counted, often outweigh it.", "The gradient at Au1 and Au2 is less sure than the known error says. Those of linear gold(I) were 11 to 38% too small, and those of square-planar gold(III) up to 1.9 mm/s off, most of all where the measured one is near zero.", "At La, In and Al, a coarser mesh of k-points may change the gradient by up to a quarter, or by 0.04 × 10²¹ V/m² where it is small."]}, "run_times": {"this_property": ["r²SCAN single point with electric field gradients (8 atoms, 2,700 k-points): 1.8 min on 4 vCPUs (Intel Xeon).", "r²SCAN single point with electric field gradients on a coarser k-mesh as a check (8 atoms, 1,350 k-points): 25 s on 4 vCPUs (Intel Xeon).", "r²SCAN single point (8 atoms, 675 k-points): 27 s on 4 vCPUs (Intel Xeon).", "Together these used 11 vCPU-minutes."]}}